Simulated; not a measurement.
{"formula": "CaCoNiAs2", "space_group": "I-4m2", "property": "magnetic moments under pressure", "method": {"name": "r²SCAN, from cells of slightly less and more volume with the shape and atoms relaxed, at 0 K", "program": "dft", "known_error": "In our tests of r²SCAN on three strongly magnetic metals, the net moment's fall with pressure was within 12% of the measured one in two of them, but three times too small in YFe₂, and in 29 crystals whose d ln m/d ln V was 1 or more, another meta-GGA found no magnetic order in half, and typically differed by a factor of two in the rest."}, "notes": ["The remaining notes are on the crystal's structure and ground state.", "r²SCAN puts the magnetic metals Cr, Fe and Co too low in energy beside many of their compounds, so one that has been made can seem unstable, most of all where that element is among its competing phases.", "r²SCAN can give a metal moments that are too large, or that the real one lacks, and can choose the wrong order."], "caution": "Some of these results are doubtful; see the notes after them.", "values": {"log_moment_slope_with_log_volume": null, "hydrostatic_bulk_modulus_GPa": null}, "structure": {"cell": {"a": 3.985, "c": 10.286}, "sites": [["Ca", "2a", 0, 0, 0], ["Co", "2c", 0, 0.5, 0.25], ["Ni", "2d", 0, 0.5, 0.75], ["As", "4e", 0, 0, 0.3704]], "relaxed_in": "r²SCAN", "starting_structure": "a calculated one from the Open Quantum Materials Database"}, "ground_state": {"method": "r²SCAN", "program": "dft", "energy_above_hull_meV_per_atom": 1, "magnetic_order": "ferromagnetic", "kind_of_order_is_decided_in_this_method": false}, "notes_on_the_results": {"notes": ["Under pressure the cell's shape doesn't follow smoothly, so the numbers that follow may be far off, and don't count as results. With 2% less and more volume (steps of 0.02 in ln V), and the shape and atoms relaxed, in the same magnetic order, the pressure changes by +1.85 and −1.44 GPa, which is a bulk modulus of 82.3 GPa. Each 1% of volume changes a by 0.21% and c by 0.58%. The integral of the spin density's size, which is 0.40 μB per atom, changes by −0.93% when squeezed and by +0.99% when stretched, so d ln m/d ln V is 0.48. The net moment changes by −0.025 and +0.035 μB per formula unit.", "The remaining notes are on the crystal's structure and ground state.", "The magnetic order is undecided, since the lowest states are too close to rank with confidence."]}, "run_times": {"this_property": ["r²SCAN relaxation in a fixed cell, 7 runs (5 atoms, 1,125 k-points, spin-polarised): from 12 s (2 steps) to 19 s (3 steps) on 16 vCPUs (AMD EPYC), summing to 1.9 min."]}}